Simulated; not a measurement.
{"formula": "Na3TbBi2S6", "space_group": "C2/m", "property": "effective masses", "method": {"name": "r²SCAN without spin–orbit coupling or phonons, as the bare bands' conductivity masses, averaged over each edge's carriers at 300 K", "program": "Our DFT code and BoltzTraP2 26.3.1", "known_error": "Without spin–orbit coupling, masses in compounds of Tl, Pb, Bi, Po or At can be far off, and in our tests on two lead chalcogenides were about four times the measured ones or more."}, "notes": ["A carrier's mass is the harmonic mean over directions.", "The distance to the next band is the least at one k-point, among the states within 0.1 eV of the edge.", "Spin–orbit coupling on its heavy atoms can change the masses markedly.", "Real 4f levels, which are left out, can lie within the gap, and then take the place of a band edge.", "Coordinates of k are in the reciprocal axes of the conventional cell.", "The remaining notes are on the crystal's structure and ground state.", "Tb is calculated as trivalent, with its 4f electrons held in the core, so their moment and levels are left out. Its PAW file is pslibrary's, regenerated with an added f projector that was set by agreement with VASP.", "Without spin–orbit coupling, the gap in r²SCAN of a compound of Pb, Bi or Po can be far wider than the real one, as it is in PbTe and Bi₂Te₃.", "With spin–orbit coupling a gap in r²SCAN is usually too narrow, so it needn't be nearer the real one than the gap without.", "The ground state's values with spin–orbit coupling are our DFT code's without it, plus the changes that VASP finds in r²SCAN, since our DFT code can't add it with our PAW files that hold 4f electrons in the core."], "caution": "The crystal's structure or ground state is in some doubt; see the notes after the results.", "values": {"electron_mass_mₑ": 0.63, "electron_masses_by_direction_mₑ": {"along b": 0.42, "along a": 0.42, "normal to the ab plane": 24}, "electron_density_of_states_mass_mₑ": 1.5, "effective_density_of_conduction_states_at_300_K_per_cm3": 4.7e+19, "conduction_bottom_at": "near k = (0.01, 0, 0.21)", "distance_to_the_next_conduction_band_eV": 0.77, "hole_mass_mₑ": 0.7, "hole_masses_by_direction_mₑ": {"at 2° from a": 0.38, "along b": 0.81, "at 2° from the normal to the ab plane": 2.1}, "hole_density_of_states_mass_mₑ": 1.3, "effective_density_of_valence_states_at_300_K_per_cm3": 3.5e+19, "valence_top_at": "zone-boundary point k = (0, 1, 0)", "distance_to_the_next_valence_band_eV": 0.4}, "structure": {"cell": {"a": 6.99, "b": 12.109, "c": 7.074, "beta": 109.23}, "sites": [["Na", "2a", 0, 0, 0], ["Na", "4g", 0, 0.3294, 0], ["Tb", "2d", 0, 0.5, 0.5], ["Bi", "4h", 0, 0.1662, 0.5], ["S", "4i", 0.2512, 0, 0.7351], ["S", "8j", 0.2418, 0.3365, 0.7347]], "relaxed_in": "r²SCAN", "starting_structure": "a calculated one from the Alexandria database"}, "ground_state": {"method": "r²SCAN", "program": "our DFT code", "energy_above_hull_meV_per_atom": 0, "magnetic_order_without_4f_moments": "none"}, "notes_on_the_results": {"notes": ["The remaining notes are on the crystal's structure and ground state.", "The ground state's band edges weren't searched for again with spin–orbit coupling, so its gap with that may be too wide."]}, "run_times": {"this_property": ["Our DFT code, r²SCAN single point with band energies, 6 runs (12 atoms, 36 k-points): from 9 s (bands at 64 k-points) to 22 s (bands at 320 k-points) on 16 vCPUs (Intel Xeon), summing to 76 s.", "Our DFT code, r²SCAN single point with band energies (12 atoms, 36 k-points, bands at 1 k-point): 14 s on 4 vCPUs (Intel Xeon).", "BoltzTraP2, band interpolation and Boltzmann transport (12 atoms, 4 bands, 703 irreducible k-points): 25 s on 4 vCPUs (AMD EPYC).", "Together these used 23 vCPU-minutes."]}}